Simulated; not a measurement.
{"formula": "SnTaV2O8", "space_group": "Cmmm", "property": "band gap", "method": {"name": "HSE06, without phonons or spin–orbit coupling", "program": "dft", "known_error": "In our tests on seven magnetic oxides of Ti or V, HSE06's gap was 0.9 to 2.2 eV wider than the measured one."}, "notes": ["The least direct gap is taken within one spin.", "HSE06's band edges were sought on its k-mesh, at points where the ground state's bands lie at or near their edges, and where its own levels pointed to a narrower gap. So a place that symmetry doesn't fix is usually taken from those bands, and is only rough.", "HSE06 can hold up moments and open a false gap in a compound that is really a metal, as many with one d electron or a mixed valence are.", "HSE06 with spin–orbit coupling isn't set up here for magnets.", "Spin–orbit coupling, which is left out, may change this gap.", "Coordinates of k are in the reciprocal axes of the conventional cell.", "The remaining notes are on the crystal's structure and ground state.", "r²SCAN+U can choose the wrong magnetic order, or give one to a crystal that really has none."], "caution": "Some of these results are doubtful; see the notes after them.", "values": {"band_gap_eV": 0.71, "gap_type": "indirect", "valence_top_at": "zone-boundary point k = (0, 0, 0.5)", "conduction_bottom_at": "near k = (0.1, 0.79, 0.5)", "least_direct_gap_eV": 0.99, "least_direct_gap_at": "zone-boundary point k = (0, 0, 0.5)", "band_gap_with_spin_orbit_eV": null, "sizes_of_the_largest_moments_within_atomic_spheres_μB": {"V": 1.48}}, "structure": {"cell": {"a": 6.481, "b": 6.553, "c": 6.221}, "sites": [["Sn", "2a", 0, 0, 0], ["Ta", "2d", 0, 0, 0.5], ["V", "4l", 0, 0.5, 0.2495], ["O", "4g", 0.3128, 0, 0], ["O", "4h", 0.3048, 0, 0.5], ["O", "8n", 0, 0.2011, 0.2598]], "relaxed_in": "r²SCAN+U (U = 1 eV on V)", "starting_structure": "a calculated one from the Alexandria database"}, "ground_state": {"method": "r²SCAN+U", "program": "dft", "energy_above_hull_meV_per_atom": 49, "band_gap_eV": 0.0, "band_gap_with_spin_orbit_eV": 0.0, "magnetic_order": "ferromagnetic"}, "notes_on_the_results": {"notes": ["Both edges belong to the majority spin.", "HSE06's state is the lower of two that were found with the d or f orbitals filled differently, by 5 meV per atom.", "The structure was relaxed as a metal's, since r²SCAN+U leaves it no gap.", "The remaining notes are on the crystal's structure and ground state.", "The crystal comes out as a metal with its U, which suits insulators: a U favours moments, and an order of charges or orbitals that would open a gap can be missed."]}, "run_times": {"this_property": ["HSE06 single point with band energies, 3 runs (12 atoms, 108 k-points, spin-polarised): from 40 s to 52 s (both of those: bands at 8 k-points) on 16 vCPUs (AMD EPYC), summing to 2.3 min.", "PBEsol+U single point, 2 runs (12 atoms, 32 k-points, spin-polarised): 8 s each on 4 vCPUs (AMD EPYC).", "PBEsol+U search for the lowest filling of the orbitals (12 atoms, 32 k-points, spin-polarised, light settings): 94 s on 4 vCPUs (AMD EPYC).", "Together these used 44 vCPU-minutes."]}}